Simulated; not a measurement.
{"property": "adsorption energy", "adsorbate": "CHF3", "adsorbate_name": "trifluoromethane", "adsorbate_formula": "CHF3", "surface": "bare NiSi(010), in the setting Pnma, whose b is the shortest axis", "series": ["Adsorption of the fluoromethanes on bare NiSi(010), in the setting Pnma, whose b is the shortest axis, changing the number of F", "Adsorption of compounds of C on bare NiSi(010), in the setting Pnma, whose b is the shortest axis, changing the ligands", "Adsorption of CHF3 on bare silicides and aluminides, changing the compound"], "definition": "The energy of the slab with one adsorbate, less those of the relaxed clean slab and the free adsorbate, so that a negative one means binding. It has no zero-point, thermal or spin–orbit term.", "method": "Plane-wave PAW DFT, with a dipole correction and Gaussian smearing of 0.2 eV, extrapolated to none. r²SCAN+rVV10 relaxed the slabs at a cutoff of 570 eV with a shifted 2×2 mesh, and their energies are single points with a shifted 3×3 mesh. rev-vdW-DF2 and vdW-DF2 each relaxed the lowest structure and its references again, with no search of its own (so a looser form may be lower in it) and with the slab scaled to its own lattice, at 510 eV (570 for vdW-DF2). The free adsorbate is in a box, at Γ with 0.01 eV of smearing. The DFT code's cutoffs are the middle of a smooth edge, and its single points have its search for lower electronic states. The slab's runs have no spin.", "slab": "The slab was cut from the bulk crystal, with 5 atomic layers. The lowest 2 are held at the bulk's places. Its cell has 40 Ni and 40 Si, and one adsorbate on one side, which is 0.89 per nm².", "search": "The learned potential PET-MAD with D3 and another learned potential proposed poses from 208 starts and 48 further moves. DFT took a few steps in 10 trials, and went on to relax 4. The search was for the whole molecule, and didn't look for its reactions, whose products may lie much lower. Starts were put in contact, so a barrier may lie between the gas and a structure here.", "known_errors": "This sort of face wasn't checked against measurements. On others r²SCAN+rVV10 mostly bound small adsorbates too strongly, with mean errors of 23% for atoms, radicals and CO on bare metals, 31% for other molecules there and 41% on bare conducting compounds. Against the RPA on its own structures, on Cu, Ru, Mo and TiN, r²SCAN+rVV10 bound molecules more strongly by 0.42 eV on average (44%, in 38 cases), and atoms and radicals by 0.45 eV (12%, in 17). rev-vdW-DF2 did so by 21% and 13%. In 70 random cases, two searches that were at least as thorough as this one differed by over 0.05 eV in five (by up to 1.2 eV, or about 50%), and in a sixth only one of them found a minimum with the molecule whole. So a lower structure is missed in a few per cent or more. In 25 cases, 1.3 to 2 times the area moved the energy by 0.02 eV on average (1%), and 0.19 at most. On ten metallic faces two more held layers moved CO's and O's energies by 0.06 eV on average (2%), and by 0.13 at most.", "notes": ["This five-layer slab takes a (1×2) distortion of up to 0.5 Å, which is calculated and not a measured one, and an adsorbate can change it.", "The energies here count from a higher, metastable form."], "adsorption_energy_eV": {"r²SCAN+rVV10": -0.27, "rev-vdW-DF2": -0.17, "vdW-DF2": -0.19}, "agreement": "The 3 functionals agree on the sign. They span 0.10 eV, or 37% of r²SCAN+rVV10's value.", "in_r²SCAN+rVV10": {"geometry": {"about": "A bond here is a distance within 0.4 Å of the sum of two covalent radii, or 0.3 Å with H.", "binding": "No atom of it is within bonding distance of the surface, and it has no ordinary hydrogen bond.", "pair_that_comes_nearest_to_a_bond_ang": {"adsorbate F to surface Ni": 2.73}, "height_of_its_lowest_F_over_the_outermost_Ni_and_Si_ang": 2.73, "its_most_changed_bonds_free_and_adsorbed_ang": {"C–F": [[1.338, 1.35], [1.338, 1.332], [1.339, 1.34]], "C–H": [[1.091, 1.092]]}, "largest_move_in_the_slab_but_for_H_ang": {"Ni": 0.05}, "shortest_distance_to_its_periodic_images_ang": 8.26}, "parts_of_the_energy_eV": {"straining_the_slab": 0.0, "straining_the_adsorbate": 0.0, "joining_the_two_in_those_shapes": -0.27}, "rVV10's_term_within_the_whole_eV": -0.16, "bader_charges_e": {"net_on_the_adsorbate's_atoms": -0.05}, "dipole_of_the_free_adsorbate_debye": 1.56, "work_function_clean_and_covered_eV": [4.81, 4.84], "d_band_centre_of_the_clean_site_from_the_fermi_level_eV": {"Ni": -1.97}, "vibrations": {"about": "Harmonic and unscaled. The slab is fixed. Modes against the surface are rough, and those under 100 cm⁻¹ aren't listed.", "free_per_cm": [3102, 1376, 1375, 1133, 1128, 1125, 696, 503, 503], "adsorbed_per_cm": [3084, 1369, 1362, 1145, 1114, 1075, 692, 503, 500], "change_of_zero_point_energy_on_adsorption_eV": 0.01}, "structure": {"about": "In Å, from the slab's nearest atom, with z along the outward normal.", "cell_ang": [[10.179, 0.0, 0.0], [0.0, 11.095, 0.0], [0.0, 0.0, 24.0]], "adsorbate": ["C -1.50 0.67 3.19", "H -2.21 -0.05 2.76", "F -0.27 0.47 2.68", "F -1.42 0.54 4.52", "F -1.87 1.93 2.91"], "nearest_atoms_of_the_slab": ["Ni 0.00 0.00 0.00", "Ni -2.51 -0.74 -0.13", "Si -3.40 1.43 -0.06", "Si 1.71 1.44 -0.04", "Si -0.85 4.17 -0.02", "Si -0.71 -2.23 -0.04", "Ni -5.10 0.01 -0.04", "Ni 2.58 -0.73 -0.12", "Si -1.47 0.87 -1.47", "Si -3.25 -3.28 -0.04"]}}, "as_the_other_functionals_relaxed_it": {"rev-vdW-DF2": {"lattice_longer_by_percent": 0.9, "distance_from_its_F_to_Ni_ang": 3.3, "clean_slab's_largest_move_from_r²SCAN+rVV10's_scaled_one_ang": 0.5}, "vdW-DF2": {"lattice_longer_by_percent": 4.0, "distance_from_its_F_to_Ni_ang": 3.39, "clean_slab's_largest_move_from_r²SCAN+rVV10's_scaled_one_ang": 0.5}}, "orbital_levels_from_the_vacuum_eV": {"about": "An empty level within 1.2 eV of the vacuum is left out.", "r²SCAN+rVV10": {"free_adsorbate": {"highest_filled": -9.95}}}, "runs_below": "They are those on the slab with its adsorbate, and any that ran out of memory. The references' had like inputs, and are left out with their warnings. The first steps were stopped after six on purpose, which the DFT code can call a failure.", "run_times": ["relaxations with a learned potential, and not DFT (85 atoms): 14 s on one shared H100.", "search for poses with the learned potential PET-MAD-S 1.6.0 and D3 (85 atoms): 969 s on 16 vCPUs (Intel Xeon).", "r²SCAN+rVV10 first steps from several poses in the DFT code, 3 runs (85 atoms): 529 to 1,278 s each on 8 vCPUs (AMD EPYC, Intel Xeon).", "r²SCAN+rVV10 relaxation, 4 runs (85 atoms): 157 to 701 s each on 8 vCPUs (AMD EPYC, Intel Xeon).", "r²SCAN+rVV10 forces at displaced structures, for vibrations, in the DFT code (85 atoms): 1,380 s on 8 vCPUs (AMD EPYC).", "r²SCAN+rVV10 single point, 2 runs (85 atoms): 878 to 1,013 s each on 8 vCPUs (Intel Xeon).", "rev-vdW-DF2 relaxation (85 atoms): 264 s on 8 vCPUs (AMD EPYC).", "rev-vdW-DF2 single point (85 atoms): 89 s on 8 vCPUs (AMD EPYC).", "vdW-DF2 relaxation (85 atoms): 648 s on 8 vCPUs (Intel Xeon).", "vdW-DF2 single point (85 atoms): 299 s on 8 vCPUs (Intel Xeon)."]}